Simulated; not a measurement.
{"formula": "Cs2CuNbSe4", "space_group": "Fddd", "property": "phonon spectrum", "method": {"name": "harmonic phonons by finite displacements in r²SCAN+rVV10", "program": "The DFT code for the forces and phonopy 4.13 for the interpolation, with our own scripts for the force constants and sums", "known_error": "In our tests of r²SCAN on insulators without moments, the highest optical frequency at Γ, without any longitudinal shift, was typically 1.3% from the measured one (91 crystals) and the entropy at 298 K 1.2% (62), with nine in ten within about 6 and 4%, but one soft polar mode was 30% too low."}, "notes": ["The force constants are from frozen waves at 5 distinct wavevectors, on a superlattice that is at least 11 Å across.", "The LO–TO splitting is from Born charges and ε∞ found by perturbation theory with r²SCAN.", "The optical frequencies at Γ are without the shift of the longitudinal modes.", "The sums over the modes are given whether or not the crystal survives to each temperature, and leave out anharmonicity and thermal expansion.", "An instability between the calculated wavevectors could be missed, as could a weak one to a uniform strain.", "The Debye temperature is that of a Debye spectrum with the same mean frequency, and can lie far from the usual one, which rests on the sound waves.", "The dispersion's lines are in the reciprocal axes of the conventional cell, and run from Γ up to the wave that doubles the primitive cell. A point with * is interpolated, which is least sure for the lowest branches, and can make a real mode imaginary. At ζ = 0 the longitudinal modes have their shift for that direction.", "Wavevectors q are in the reciprocal axes of the conventional cell. After ≡ comes the shortest equivalent one.", "The remaining notes are on the crystal's structure and ground state.", "r²SCAN+rVV10 puts Cu's and Ag's filled d levels too high, so such a compound's gap is typically 0.6 to 1.1 eV too narrow, and can close."], "caution": "Some of these results are doubtful; see the notes after them.", "structure": {"origin_choice": 2, "cell": {"a": 5.773, "b": 14.454, "c": 25.259}, "sites": [["Cs", "16g", 0.125, 0.125, 0.4461], ["Cu", "8a", 0.125, 0.125, 0.125], ["Nb", "8b", 0.125, 0.125, 0.625], ["Se", "32h", 0.1219, 0.2796, 0.9295]], "relaxed_in": "r²SCAN+rVV10", "starting_structure": "a measured one from the Crystallography Open Database"}, "values": {"has_imaginary_modes": null, "highest_frequency_cm-1": 337, "optical_frequencies_at_gamma_cm-1": [16, 22, 40, 45, 46, 50, 53, 56, 57, 58, 60, 62, 65, 68, 70, 70, 70, 79, 79, 87, 90, 100, 102, 102, 104, 106, 108, 144, 146, 159, 159, 165, 166, 166, 166, 178, 178, 250, 251, 318, 321, 321, 321, 324, 326], "highest_longitudinal_frequency_at_gamma_cm-1": 337, "frequencies_at_zone_boundary_cm-1": {"q = (0, 0, 1)": [5, 5, 18, 18, 30, 30, 41, 41, 54, 54, 55, 55, 58, 58, 67, 67, 71, 71, 71, 71, 81, 81, 89, 89, 101, 101, 105, 105, 105, 105, 145, 145, 159, 159, 166, 166, 166, 166, 178, 178, 251, 251, 319, 319, 323, 323, 326, 326], "q = (1, 0, 0) ≡ (0, 1, 1)": [25, 25, 39, 39, 42, 42, 44, 44, 49, 49, 53, 53, 54, 54, 62, 62, 66, 66, 68, 68, 81, 81, 88, 88, 101, 101, 103, 103, 106, 106, 146, 146, 159, 159, 165, 165, 167, 167, 179, 179, 251, 251, 318, 318, 325, 325, 327, 327], "q = (0, 1, 0)": [26, 26, 39, 39, 42, 42, 42, 42, 49, 49, 52, 52, 58, 58, 60, 60, 66, 66, 68, 68, 81, 81, 88, 88, 101, 101, 104, 104, 105, 105, 146, 146, 159, 159, 165, 165, 167, 167, 178, 178, 251, 251, 318, 318, 325, 325, 327, 327], "q = (1/2, 1/2, 1/2)": [35, 35, 38, 44, 46, 46, 47, 49, 49, 52, 53, 54, 59, 60, 62, 66, 68, 68, 70, 71, 75, 77, 92, 93, 104, 104, 113, 113, 113, 115, 116, 116, 167, 168, 168, 168, 173, 174, 176, 177, 252, 253, 320, 321, 321, 323, 330, 334]}, "dispersion_cm-1": {"(ζ, 0, 0)": {"ζ = 0": [0, 0, 0, 16, 22, 40, 45, 46, 49, 53, 56, 57, 58, 60, 62, 65, 68, 70, 70, 76, 79, 79, 87, 90, 100, 102, 102, 104, 106, 108, 145, 146, 159, 159, 165, 166, 166, 166, 178, 179, 250, 251, 318, 321, 321, 324, 326, 337], "ζ = 1/2*": [32, 36, 39, 42, 44, 45, 50, 50, 52, 52, 55, 55, 58, 59, 62, 63, 63, 68, 73, 74, 75, 76, 92, 93, 103, 104, 113, 113, 113, 115, 116, 116, 167, 168, 168, 168, 173, 174, 176, 177, 252, 253, 320, 320, 321, 324, 329, 334], "ζ = 1": [25, 25, 39, 39, 42, 42, 44, 44, 49, 49, 53, 53, 54, 54, 62, 62, 66, 66, 68, 68, 81, 81, 88, 88, 101, 101, 103, 103, 106, 106, 146, 146, 159, 159, 165, 165, 167, 167, 179, 179, 251, 251, 318, 318, 325, 325, 327, 327]}, "(0, ζ, 0)": {"ζ = 0": [0, 0, 0, 16, 22, 40, 45, 46, 50, 53, 56, 57, 58, 60, 62, 65, 70, 70, 70, 79, 79, 81, 87, 91, 100, 102, 103, 104, 106, 108, 144, 146, 159, 159, 165, 166, 166, 167, 178, 178, 250, 251, 321, 321, 321, 324, 326, 326], "ζ = 1/2*": [12, 24, 27, 29, 32, 39, 40, 44, 52, 54, 54, 54, 59, 60, 62, 63, 66, 67, 68, 76, 80, 81, 87, 90, 100, 101, 104, 104, 105, 107, 145, 146, 159, 159, 165, 165, 166, 167, 178, 178, 250, 251, 319, 320, 323, 325, 326, 326], "ζ = 1": [26, 26, 39, 39, 42, 42, 42, 42, 49, 49, 52, 52, 58, 58, 60, 60, 66, 66, 68, 68, 81, 81, 88, 88, 101, 101, 104, 104, 105, 105, 146, 146, 159, 159, 165, 165, 167, 167, 178, 178, 251, 251, 318, 318, 325, 325, 327, 327]}, "(0, 0, ζ)": {"ζ = 0": [0, 0, 0, 16, 22, 40, 45, 46, 49, 53, 56, 57, 58, 60, 65, 68, 70, 70, 70, 73, 79, 82, 87, 90, 100, 102, 102, 104, 106, 108, 144, 146, 159, 159, 166, 166, 166, 166, 178, 178, 250, 251, 318, 321, 321, 324, 326, 326], "ζ = 1/2*": [3, 4, 16, 17, 21, 40, 42, 43, 52, 53, 55, 55, 59, 59, 68, 68, 68, 71, 71, 73, 79, 82, 88, 90, 100, 101, 103, 105, 106, 107, 144, 146, 159, 159, 166, 166, 166, 166, 178, 178, 250, 251, 318, 320, 322, 323, 326, 326], "ζ = 1": [5, 5, 18, 18, 30, 30, 41, 41, 54, 54, 55, 55, 58, 58, 67, 67, 71, 71, 71, 71, 81, 81, 89, 89, 101, 101, 105, 105, 105, 105, 145, 145, 159, 159, 166, 166, 166, 166, 178, 178, 251, 251, 319, 319, 323, 323, 326, 326]}}, "density_of_states": {"bin_width_cm-1": 20, "percent_of_modes": [1, 8, 19, 18, 7, 11, 2, 2, 16, 0, 0, 0, 4, 0, 0, 2, 10]}, "mean_frequency_cm-1": 127, "mean_frequency_by_element_cm-1": {"Cs": 56, "Cu": 133, "Nb": 227, "Se": 135}, "debye_temperature_of_the_mean_frequency_K": 243, "widest_gap_cm-1": 71, "branch_groups": [{"branches": 32, "range_cm-1": [0, 146], "kinetic_energy_percent": {"Se": 47, "Cs": 37}}, {"branches": 8, "range_cm-1": [159, 179], "kinetic_energy_percent": {"Se": 56, "Cu": 41}}, {"branches": 2, "range_cm-1": [250, 253], "kinetic_energy_percent": {"Se": 98}}, {"branches": 6, "range_cm-1": [318, 337], "kinetic_energy_percent": {"Nb": 59, "Se": 40}}], "zero_point_energy_meV_per_atom": 23.5, "vibrational_free_energy_meV_per_atom": {"50 K": 22, "100 K": 14, "200 K": -15, "298 K": -56, "600 K": -223, "1000 K": -505}, "vibrational_entropy_J_per_K_mol_atoms": {"50 K": 9.4, "100 K": 20.3, "200 K": 34.8, "298 K": 44.1, "600 K": 61.2, "1000 K": 73.8}, "isochoric_heat_capacity_J_per_K_mol_atoms": {"50 K": 12.6, "100 K": 18.7, "200 K": 22.7, "298 K": 23.8, "600 K": 24.7, "1000 K": 24.8}, "isochoric_specific_heat_at_298_K_J_per_g_K": 0.258, "mean_on_site_force_constant_N_per_m": {"Cs": 27, "Cu": 78, "Nb": 359, "Se": 119}, "rms_displacement_along_one_axis_at_298_K_Å": null, "rms_displacement_along_one_axis_at_0_K_Å": null, "rms_displacement_by_axis_at_298_K_Å": null}, "ground_state": {"method": "r²SCAN+rVV10", "program": "dft", "energy_above_hull_meV_per_atom": 0, "magnetic_order": "none"}, "notes_on_the_results": {"notes": ["The mode of 5 cm⁻¹ at the zone-boundary point q = (0, 0, 1) is within the calculation's noise of zero, and so might be imaginary.", "The zone's boundary is listed only where a wave doubles the cell. The softest mode there has 44% of its kinetic energy on Se, 34% on Cs and 13% on Nb.", "A mode at Γ or on the zone's boundary is too soft, beside the calculation's noise, to be sure of its frequency or that it's real, so the displacements are unsettled and may be far off, and the sums at 50 to 200 K are less sure than the rest."]}, "run_times": {"this_property": ["r²SCAN+rVV10 single point, 60 runs: from 13 s (16 atoms, 72 k-points) to 1.8 min (32 atoms, 36 k-points) on 16 vCPUs (AMD EPYC), summing to 41 min.", "r²SCAN DFPT permittivity and Born charges with their ground state (16 atoms, 45 k-points, further k-points of its own for the field's response): 34 s on 16 vCPUs (AMD EPYC).", "phonopy, phonon spectrum and thermal properties from given force constants (16 atoms): 8 s on 4 vCPUs (Intel Xeon).", "phonopy, phonon density of states from given force constants (16 atoms): 4 s on 4 vCPUs (Intel Xeon).", "phonopy, phonon dispersion from given force constants (16 atoms): 1 s on 4 vCPUs (Intel Xeon).", "Together these used 11 vCPU-hours."]}}